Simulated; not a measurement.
{"formula": "HfZrO4", "space_group": "P-1", "property": "a dopant's or impurity's charge states, levels and formation energy", "of": {"defect": "Sb on Hf's site"}, "series": ["Guests on Hf's site in HfZrO4 (P-1)", "Sb on Hf's site in different crystals"], "results": {"r²SCAN": {"method": {"name": "r²SCAN supercell at one k-point, searched from several starting structures in PBEsol, corrected for its size, and set against HSE06's band edges, with the energies of the states that are stable or nearly so from a larger supercell of 144 atoms", "program": "VASP 6.6.1 for the supercells and the alignment of the band edges, and our DFT code for the host's permittivities, gap in HSE06 and competing phases, with our own scripts for the search, the relaxations and the size correction", "known_error": "As it's run here, 16 levels of single donors were 0.12 eV from measured ones on average, or 39% of their mean depth. It gave no value for 4 more, which may be the harder ones. The tests of the method as it's run here weren't blind: the calculation, and our rules for which values count, were refined after results on those cases had been seen, though nothing was fitted to them. With earlier builds and no larger supercell, a blind test missed our pass mark on 20 donors, whose depths were 0.15 eV from measured ones on average (75% of the mean depth). Formation energies were checked only for 8 interstitial 3d metals in Si, and were 0.43 eV (16%) from measured ones on average, and mostly too low.", "formation_energies": "They are VASP's, all lowered by 0.15 eV, which is our DFT code's difference from it on single points at a charge of +1, each with its own elements. That is because VASP's PAW files here are lighter."}, "values": {"host_band_gap_in_HSE06_eV": 5.38, "stable_charges": [1, -1], "transition_levels": [{"charges": "+1/-1", "above_valence_band_eV": 3.14, "below_conduction_band_eV": 2.24}], "formation_energy_with_fermi_level_at_valence_band_top_eV": {"+1": -2.07, "0": 1.3, "-1": 4.2}, "formation_energy_with_fermi_level_in_mid_gap_eV": 0.62, "growth_for_these_energies": {"favours_the_defect": "most", "chemical_potentials_from_elements_at_0_K_eV": {"Sb": -0.57, "Hf": -7.48}, "in_equilibrium_with": ["solid SbO₂ from the Materials Project", "solid HfO₂ from the Materials Project"]}, "capture_of_a_carrier": {"charge_before": -1, "captures": "hole", "zero_phonon_line_eV": 2.9, "relaxation_energy_eV": 0.96, "mean_phonon_energy_meV": 65, "huang_rhys_factor": 14.8, "classical_barrier_to_nonradiative_capture_eV": 0.97, "emission_peak_if_radiative_eV": 1.93, "emission_width_at_300_K_eV": 0.64}}, "bader_charges": {"method": "Bader's partition of r²SCAN's density in our DFT code, on VASP's structures and spins, in units of e. They are usually much smaller than formal charges.", "by_the_cell's_charge": {"+1": {"guest": 3.06, "atom_that_it_replaces": 2.73, "nearest_neighbours": [{"element": "O", "count": 7, "mean_charge": -1.33, "in_the_perfect_crystal": -1.36}]}, "−1": {"guest": 2.08, "atom_that_it_replaces": 2.73, "nearest_neighbours": [{"element": "O", "count": 6, "mean_charge": -1.34, "in_the_perfect_crystal": -1.35}]}}}, "second_code": {"method": "Our DFT code repeated the stable states in r²SCAN as single points on VASP's structures and spins, with its own PAW files and its own energies of the elements. It then searched each for a lower electronic state, with the spin free and the atoms held. The structures, the band edges, any change in a larger supercell and any hydrogen-like estimate are taken from the first calculation, so those aren't checked.", "levels_above_valence_band": {"(+1/−1)": {"VASP_eV": 3.14, "dft_eV": 3.19, "difference_as_percent_of_the_gap": 0.9}}, "formation_energy_from_the_elements_in_mid_gap": {"VASP_eV": 7.68, "dft_eV": 7.53, "difference_as_percent": -2.0}, "search_by_charge": {"+1": "It found no state more than 0.05 eV lower.", "−1": "It found no state more than 0.05 eV lower."}}, "g0w0": {"method": "Our DFT code ran G₀W₀ from r²SCAN, without spin–orbit coupling, on the host's own cell, with a k-mesh of 3×3×3, and on the defect's closed shells, with the supercell's 72 sites and one k-point. A closed shell's quasiparticle gives the level with the atoms held, and our own code corrects that for the cell's size, taking its charge as a point. VASP's energy of the relaxation that follows is added where an electron leaves, and subtracted where one arrives. A level that takes several electrons at once is the mean of its steps. These levels weren't converged in the cell's size or checked against measurements, and a d or f level can depend strongly on the functional from which G₀W₀ starts.", "host's_gap_eV": 5.74, "levels": {"(+1/−1)": {"r²SCAN's_level_as_percent_of_HSE06's_gap": 58, "G₀W₀'s_level_above_its_valence_band_eV": 3.2, "as_percent_of_its_gap": 56, "steps": [{"from_charge": 1, "to_charge": 0, "G₀W₀'s_level_with_the_atoms_held_eV": 4.67, "r²SCAN's_relaxation_energy_eV": 1.1, "change_in_a_larger_supercell_eV": -0.01}, {"from_charge": -1, "to_charge": 0, "G₀W₀'s_level_with_the_atoms_held_eV": 1.91, "r²SCAN's_relaxation_energy_eV": 0.96, "change_in_a_larger_supercell_eV": -0.03}]}}}}, "HSE06": {"method": {"name": "HSE06 supercell at one k-point, with the atoms relaxed from where r²SCAN left them after a search in PBEsol, and corrected for its size, with r²SCAN's changes of energy in a larger supercell of 144 atoms", "program": "Our DFT code, after the semilocal runs in VASP 6.6.1, with our own scripts for the search, the relaxations and the size correction", "known_error": "As it's run here, 19 levels of single donors were 0.10 eV from measured ones on average, or 32% of their mean depth. It gave no value for 1 more, which may be the harder ones. The tests of the method as it's run here weren't blind: the calculation, and our rules for which values count, were refined after results on those cases had been seen, though nothing was fitted to them. With an earlier build of VASP, no larger supercell and the atoms held, a blind test missed our pass mark on 20 donors, whose depths were 0.13 eV from measured ones on average (59% of the mean depth)."}, "values": {"host_band_gap_eV": 5.45, "stable_charges": [1, -1], "transition_levels": [{"charges": "+1/-1", "above_valence_band_eV": 3.19, "below_conduction_band_eV": 2.26}]}}, "DD-RSH-CAM": {"method": {"name": "DD-RSH-CAM supercell at one k-point, with the atoms relaxed from where r²SCAN left them after a search in PBEsol, and corrected for its size, with r²SCAN's changes of energy in a larger supercell of 144 atoms", "program": "Our DFT code, after the semilocal runs in VASP 6.6.1, with our own scripts for the search, the relaxations and the size correction", "known_error": "As it's run here, 20 levels of single donors were 0.15 eV from measured ones on average, or 50% of their mean depth, and mostly too deep. The tests of the method as it's run here weren't blind: the calculation, and our rules for which values count, were refined after results on those cases had been seen, though nothing was fitted to them. With an earlier build of VASP, no larger supercell and the atoms held, a blind test missed our pass mark on 17 donors, whose depths were 0.19 eV from measured ones on average (79% of the mean depth)."}, "values": {"host_band_gap_eV": 6.53, "stable_charges": [1, -1], "transition_levels": [{"charges": "+1/-1", "above_valence_band_eV": 3.92, "below_conduction_band_eV": 2.61}]}}}, "agreement": "The functionals r²SCAN, HSE06 and DD-RSH-CAM agree that this defect can turn positive (a donor level) or negative (an acceptor level), and that it is stable at a charge of +1 and −1. A level counts here however deep it is, and needn't dope the crystal. The one level that can be compared is (+1/−1): r²SCAN, HSE06 and DD-RSH-CAM put it 58%, 59% and 60% of the way up their gaps, and differ by 2% of the gap. These results aren't independent: the hybrids start from r²SCAN's structures and spins, or from each other's, and try no other charge, and r²SCAN takes HSE06's band edges.", "formation_energy_from_the_elements_in_mid_gap": {"about": "The guest comes from its element at 0 K, and any atom that it replaces returns to its own, so no compound limits their chemical potentials. The Fermi level is in the middle of HSE06's gap, and each method has its own lowest charge there. The elements have r²SCAN's structures and magnetic orders in each method, but for weak moments and moves worth under 0.05 eV, and any change that r²SCAN found in a larger supercell is added in each. Unless it's noted otherwise, the r²SCAN and rev-vdW-DF2 values are VASP's, shifted by our DFT code's difference from it on single points in r²SCAN. The HSE06 value comes from the same code and supercells as its levels, with no dispersion forces. The rev-vdW-DF2 value comes from single points in VASP on r²SCAN's structures and spins, at each charge within 0.5 eV of the lowest in r²SCAN. HSE06's and rev-vdW-DF2's formation energies haven't been checked against measurements. HSE06's value rests on elemental Hf, and a hybrid is poorly suited to a metal with partly filled d bands.", "r²SCAN": {"program": "VASP, shifted towards our DFT code", "charge": 1, "energy_eV": 7.53}, "HSE06": {"program": "our DFT code", "charge": 1, "energy_eV": 7.5, "by_charge_with_fermi_level_at_valence_band_top_eV": {"+1": 4.78, "−1": 11.16}}, "rev-vdW-DF2": {"program": "VASP, shifted towards our DFT code", "charge": 1, "energy_eV": 7.37}, "agreement": {"on_the_sign": "they agree", "spread_eV": 0.16, "spread_as_percent_of_the_mean_size": 2}}, "explaining_quantities": {"about": "These are for the first supercell, and the charges that came out stable, except those whose energy is only an estimate. Each functional relaxes from the last one's structure, and stops once it's predicted to gain under 8 meV more (16 in r²SCAN, after its first step), so distances may be a few hundredths of an Å off its own minimum, or still the last one's. One k-point can split bonds that should be equal, by as much as 6% for a soft centre in a narrow gap, and so a splitting of that size doesn't show a real distortion. A guest's move off its site may be false too. Orbitals are Kohn–Sham ones at the supercell's one k-point, which misses the band edges, and count from that functional's own valence-band top with no correction for the cell's charge, so they aren't transition levels. The nearest atoms needn't all be bonded.", "host_band_edges_on_r²SCAN's_structure_with_the_mean_potentials_aligned": {"r²SCAN": {"valence_band_top_eV": 0.0, "conduction_band_bottom_eV": 4.29}, "HSE06": {"valence_band_top_eV": -0.7, "conduction_band_bottom_eV": 4.68}}, "host_static_permittivity_in_r²SCAN_principal_values": [15.5, 19.6, 21.4], "r²SCAN": {"moments_and_shares": "within VASP's atomic spheres", "nearest_atoms_of_the_replaced_atom_Å": {"O": [2.04, 2.05, 2.13, 2.14, 2.15, 2.23, 2.25]}, "by_charge": {"+1": {"nearest_atoms_Å": {"O": [1.98, 1.99, 2.05, 2.05, 2.06, 2.12, 2.37]}, "guest_off_its_site_Å": 0.08, "largest_move_of_a_host_atom_Å": 0.13, "the_cell's_moment_μB": 0, "highest_filled_orbital": {"eV": -0.08, "percent_on_the_guest": 0}, "lowest_empty_orbital": {"eV": 3.41, "percent_on_the_guest": 31}}, "-1": {"no_atom_moved_in_this_functional": true, "nearest_atoms_Å": {"O": [2.05, 2.08, 2.14, 2.4, 2.42, 2.44, 2.57]}, "guest_off_its_site_Å": 0.14, "largest_move_of_a_host_atom_Å": 0.21, "the_cell's_moment_μB": 0, "highest_filled_orbital": {"eV": 1.68, "percent_on_the_guest": 32}, "lowest_empty_orbital": {"eV": 4.51, "percent_on_the_guest": 1}}}}, "HSE06": {"moments_and_shares": "Hirshfeld's and Voronoi's, in our DFT code", "nearest_atoms_of_the_replaced_atom_Å": {"O": [2.05, 2.06, 2.14, 2.14, 2.16, 2.24, 2.25]}, "by_charge": {"+1": {"nearest_atoms_Å": {"O": [1.95, 1.97, 1.99, 2.02, 2.02, 2.11, 2.68]}, "guest_off_its_site_Å": 0.18, "largest_move_of_a_host_atom_Å": 0.26, "the_cell's_moment_μB": 0, "highest_filled_orbital": {"eV": -0.08, "percent_on_the_guest": 0}, "lowest_empty_orbital": {"eV": 4.85, "percent_on_the_guest": 22}}, "-1": {"nearest_atoms_Å": {"O": [2.02, 2.04, 2.09, 2.46, 2.47, 2.47, 2.59]}, "guest_off_its_site_Å": 0.18, "largest_move_of_a_host_atom_Å": 0.24, "the_cell's_moment_μB": 0, "highest_filled_orbital": {"eV": 1.99, "percent_on_the_guest": 31}, "lowest_empty_orbital": {"eV": 5.69, "percent_on_the_guest": 1}}}}, "DD-RSH-CAM": {"moments_and_shares": "Hirshfeld's and Voronoi's, in our DFT code", "nearest_atoms_of_the_replaced_atom_Å": {"O": [2.05, 2.06, 2.13, 2.14, 2.15, 2.26, 2.26]}, "by_charge": {"+1": {"nearest_atoms_Å": {"O": [1.95, 1.96, 1.98, 2.0, 2.0, 2.11, 2.71]}, "guest_off_its_site_Å": 0.18, "largest_move_of_a_host_atom_Å": 0.28, "the_cell's_moment_μB": 0, "highest_filled_orbital": {"eV": -0.08, "percent_on_the_guest": 0}, "lowest_empty_orbital": {"eV": 6.03, "percent_on_the_guest": 20}}, "-1": {"nearest_atoms_Å": {"O": [2.01, 2.02, 2.04, 2.47, 2.52, 2.55, 2.63]}, "guest_off_its_site_Å": 0.22, "largest_move_of_a_host_atom_Å": 0.28, "the_cell's_moment_μB": 0, "highest_filled_orbital": {"eV": 2.13, "percent_on_the_guest": 34}, "lowest_empty_orbital": {"eV": 6.77, "percent_on_the_guest": 1}}}}}, "structure": {"host": {"relaxed_in": "r²SCAN", "relaxed_by": "our DFT code", "cell": {"a": 5.133, "b": 5.204, "c": 5.312, "alpha": 89.89, "beta": 80.57, "gamma": 89.85}, "sites": [["Hf", "2i", 0.2229, 0.4587, 0.2084], ["Zr", "2i", 0.2246, 0.0427, 0.7095], ["O", "2i", 0.0505, 0.7554, 0.9784], ["O", "2i", 0.052, 0.7403, 0.4782], ["O", "2i", 0.4289, 0.167, 0.3435], ["O", "2i", 0.4318, 0.3345, 0.8447]], "starting_structure": "an ordered model of a disordered alloy, made by putting other elements into a structure from the Materials Project or the Crystallography Open Database and relaxing it with the learned potential PET-OMat"}, "defect_in_r²SCAN": {"supercell_vectors_Å": [[-6.006, 5.199, -5.218], [-6.042, -5.209, -5.214], [-3.35, 0.023, 10.493]], "the_16_nearest_atoms_from_the_guest_by_charge_Å": {"+1": [["O", 1.68, 1.03, -0.22], ["O", 1.09, -1.48, 0.76], ["O", -0.63, 1.33, 1.42], ["O", 0.72, -0.66, -1.8], ["O", -1.53, -1.09, -0.83], ["O", -1.06, 1.46, -1.12], ["O", -1.18, -1.08, 1.75], ["Hf", 2.48, 0.39, -2.15], ["Zr", -0.47, -2.23, -2.54], ["Zr", -2.25, 2.57, 0.51], ["Hf", -2.71, 0.42, -2.11], ["Zr", 0.4, -2.19, 2.72], ["Zr", -2.27, -2.65, 0.54], ["O", -3.44, 1.07, -0.23], ["O", 1.29, 1.9, -2.83], ["Hf", -1.8, 0.38, 3.15]], "-1": [["O", 1.75, 1.04, -0.27], ["O", 1.05, -1.62, 0.78], ["O", 0.67, -0.69, -1.92], ["O", -0.85, 1.57, 1.62], ["O", -1.33, 1.62, -1.22], ["O", -1.83, -1.23, -1.05], ["O", -1.37, -1.15, 1.85], ["Hf", 2.4, 0.41, -2.18], ["Zr", -0.6, -2.19, -2.58], ["Zr", 0.31, -2.18, 2.69], ["Zr", -2.35, 2.57, 0.5], ["Zr", -2.34, -2.6, 0.49], ["Hf", -2.8, 0.4, -2.12], ["O", 1.18, 1.91, -2.83], ["Hf", -1.89, 0.42, 3.13], ["O", -3.55, 1.04, -0.2]]}}}, "notes": {"on all the methods": ["Charges from +1 to −1 were calculated, in a supercell of 72 atoms whose images lie 9.5 Å apart. There, at one mean-value k-point, away from Γ, VASP relaxed 36 defect structures with PBEsol, and then, with r²SCAN, the best at each charge that the defect held. A relaxation stops, often at its first step in the second functional, once it is predicted to gain under 4 meV more in the first or 8 meV in the second (16 after its first step), and that gain is counted. One that runs out of steps may have up to 50 meV left. The size correction (after Kumagai and Oba) uses a static permittivity of 16 to 21 by axis. Of the structures in PBEsol, 12 began from random distortions, at charges of +1, 0 and −1. Where PBEsol left other forms near the best there, the lowest few were relaxed in r²SCAN too. Last, two in PBEsol began from the best structure of a nearby charge. That stage found no clearly lower state that is counted. Since the first supercell's size can decide between close structures, one more of them, at a charge of +1, was relaxed in r²SCAN in a larger one too. No clearly lower state came of that.", "Only the nearest neighbours are listed, so longer bonds may be left out.", "Every value leaves out spin–orbit coupling, which in r²SCAN hardly changes the host's gap.", "The host was relaxed with its symmetry kept. On a coarser k-mesh that both codes took, VASP's gap with the supercell's PAW files differs from our DFT code's in HSE06 by −0.027 eV (−0.5%), and in DD-RSH-CAM by −0.047 eV (−0.7%). The conduction-band bottom is set by our DFT code's gap, so depths below it from VASP's cells would change by as much against VASP's own.", "DD-RSH-CAM's share of exact exchange comes from the electronic permittivity in r²SCAN, and wasn't made self-consistent. Fitted to the screening in the random-phase approximation on r²SCAN's bands, its inverse range is 1.49 Å⁻¹.", "The search can still miss a lower structure. In 91 settled defects of a random sample, twelve further random starting structures at each charge that they held lowered the least energy at some Fermi level by over 0.1 eV in 11, in r²SCAN's first supercell. The median of those falls was 0.4 eV (17% of the gap), and the largest 1.9 eV. Counting unstable charges too, 27 of 424 states fell by over 0.1 eV. This record's values include no such further random structures.", "To scale any error here, 0.1 eV is 1.9% of this crystal's gap in HSE06. The tests and other runs of ours that the methods' notes cite mostly used earlier builds of the programs."], "on r²SCAN": ["Aligned by the mean electrostatic potential, HSE06's valence-band top lies 0.70 eV below r²SCAN's, and its conduction-band bottom 0.39 eV above r²SCAN's, whose gap is 4.29 eV with the supercell's settings. Unless it is said below, a deep level stays put while those edges move, so its depth changes by that edge's shift.", "With r²SCAN, VASP also relaxed the states that are stable or nearly so in a larger supercell, of 144 atoms whose images lie 12.4 Å apart, and corrected them likewise. That changed their energies by 0.00 eV at +1, −0.01 eV at 0 and −0.03 eV at −1. The results include those changes, while the structures and the relaxation that follows a capture are the first cell's. Any other charge takes the change of the nearest one that was repeated. Counting from the valence-band top, the first cell alone gave (+1/−1) at 3.15 eV.", "The level (+1/−1) takes more than one electron at once (negative U), and there the charge 0 lies 0.24 eV higher.", "At a charge of +1, it has 7 O at 1.98 to 2.37 Å, where Hf had 7 O at 2.04 to 2.25 Å. At a charge of −1, it has 6 O at 2.05 to 2.44 Å, where Hf had 7 O at 2.04 to 2.25 Å (of which 1 O is now 2.57 Å away).", "At a charge of −1 the defect can capture a hole from the valence-band top, which frees 2.90 eV. The atoms then move, by 1.7 amu^½ Å in mass-weighted distance, and give 0.96 eV to phonons, so the emission peaks at 1.93 eV. Of that relaxation, 0.31 eV is the correction for the cell's size, mostly for the ions' polarisation beyond it. The motion and its forces are only those within the cell. By the forces that set off that motion, the phonons' mean energy is 65 meV, and so the Huang–Rhys factor is 15. That makes the band 0.59 eV wide at half its height in the cold, and 0.64 eV at 300 K. The two states' parabolas cross 0.97 eV up, which is the classical barrier to capture without light. Any error in HSE06's gap passes into these energies. This capture is at the level (0/−1), 2.90 eV above the valence-band top and 2.48 eV below the conduction-band bottom. That isn't among the levels above, since the state at a charge of 0 misses being stable by 0.24 eV where it comes nearest. In that state, with one unpaired electron and 34% of the atoms' spin on one Sb, it has 6 O at 2.01 to 2.25 Å, where Hf had 7 O at 2.04 to 2.25 Å (of which 1 O is now 2.49 Å away). Stiff modes rule the phonons' mean energy, so the Huang–Rhys factor is a lower bound. The hole is taken from its band's edge, though by this method it first traps itself in this crystal, by 0.35 eV, which would lower the zero-phonon line by as much. In our tests of an earlier version of this method in GaN, emission peaks were 0.15 to 0.9 eV too low, or 4 to 26% of its gap.", "O₂ is taken as no richer than at 1000 K and 1 bar, and all else is at 0 K. With the Fermi level less than 2.07 eV above the valence-band top, or less than 1.18 eV below the conduction-band bottom, its energy is below zero, so it would form until it had pushed the Fermi level back.", "HSE06 often makes so wide a gap too narrow, by a few tenths of an eV or, in the widest, by over 2 eV, so levels may lie further from one edge or both than is given, and one just inside the true gap may be missed. The edges' error also passes into the formation energies of charged states, and of those with a shallow or localised carrier.", "The chemical potentials rest on energies at 0 K in r²SCAN, by our DFT code, of the elements, the host and any competing phases, each relaxed within its symmetry and searched for lower magnetic states in small cells. Those phases were picked from lists of known and predicted crystals by earlier calculations and learned potentials' estimates, so one may have been missed. Unmeasured cells that seem to be only the host with a little of the guest weren't counted.", "The formation energy depends only on the difference between the two chemical potentials, and other pairs may give the same."], "on HSE06": ["Our DFT code then relaxed the perfect cell and three of the defect's structures in HSE06, on the same lattice. The perfect cell's atoms moved by up to 0.02 Å, which gained 0.10 eV, and the defect's structures were given the same moves beforehand. The valence-band top and the gap of 5.45 eV are HSE06's by our DFT code for the crystal's own cell, whose atoms were relaxed likewise, but on a k-mesh and with its symmetry kept. That widened the gap by 0.07 eV.", "At each structure's end our DFT code searched for a lower electronic state, with the net spin free. The atoms were held in that search, so it can miss a state that is lower only once they have moved. For the states that count it found none more than 0.03 eV lower.", "With r²SCAN, VASP also relaxed the states that are stable or nearly so in a larger supercell, of 144 atoms whose images lie 12.4 Å apart, and corrected them likewise. That changed their energies by 0.00 eV at +1, −0.01 eV at 0 and −0.03 eV at −1. HSE06 wasn't run in that cell, and its energies at those charges are given the same changes. Any other charge takes the change of the nearest one that was repeated.", "As the Fermi level rises through the gap, the defect's charge goes from +1 to −1. (+1/−1) lies 3.19 eV above the valence-band top and 2.26 eV below the conduction-band bottom. It takes more than one electron at once (negative U), and there the charge 0 lies 0.34 eV higher.", "Counting from the valence-band top, the study from r²SCAN's energies, in HSE06's gap of 5.38 eV on r²SCAN's structure, has (+1/−1) at 3.14 eV.", "At a charge of +1, it has 6 O at 1.95 to 2.11 Å, where Hf had 7 O at 2.05 to 2.25 Å (of which 1 O is now 2.68 Å away). At a charge of −1, it has 5 O at 2.02 to 2.47 Å, where Hf had 7 O at 2.05 to 2.25 Å (of which 2 O are now 2.47 to 2.59 Å away).", "The defect's own relaxation in HSE06 gained 0.07 eV at +1, 0.01 eV at 0 and 0.04 eV at −1.", "The following capture's numbers are only for information, and aren't settled, since one of its two states isn't counted as stable. At a charge of −1 the defect can capture a hole from the valence-band top, which frees 2.85 eV. The atoms then move, by 1.9 amu^½ Å in mass-weighted distance, and give 1.02 eV to phonons, so the emission peaks at 1.83 eV. Of that relaxation, 0.32 eV is the correction for the cell's size, mostly for the ions' polarisation beyond it. The motion and its forces are only those within the cell. By the forces that set off that motion, the phonons' mean energy is 65 meV, and so the Huang–Rhys factor is 16. That makes the band 0.61 eV wide at half its height in the cold, and 0.66 eV at 300 K. The two states' parabolas cross 0.83 eV up, which is the classical barrier to capture without light. Any error in HSE06's gap passes into these energies. This capture is at the level (0/−1), 2.85 eV above the valence-band top and 2.60 eV below the conduction-band bottom. That isn't among the levels above, since the state at a charge of 0 misses being stable by 0.34 eV where it comes nearest. In that state, with one unpaired electron and 32% of the atoms' spin on one Sb, it has 6 O at 2.00 to 2.26 Å, where Hf had 7 O at 2.05 to 2.25 Å (of which 1 O is now 2.50 Å away).", "HSE06 often makes so wide a gap too narrow, by a few tenths of an eV or, in the widest, by over 2 eV, so levels may lie further from one edge or both than is given, and one just inside the true gap may be missed."], "on DD-RSH-CAM": ["Our DFT code then relaxed the perfect cell and three of the defect's structures in DD-RSH-CAM, on the same lattice. The perfect cell's atoms moved by up to 0.06 Å, which gained 0.20 eV, and the defect's structures were given the same moves beforehand. The valence-band top and the gap of 6.53 eV are DD-RSH-CAM's by our DFT code for the crystal's own cell, whose atoms were relaxed likewise, but on a k-mesh and with its symmetry kept. That widened the gap by 0.14 eV. DD-RSH-CAM's share of exact exchange falls from 100% at short range to 21% at long range, which is the inverse of the crystal's electronic permittivity, and is half way between at 0.3 Å. Where a band edge is made of d levels whose shell isn't full, DD-RSH-CAM's gap can be far too wide: by 1 to 3 eV in the monoxides from MnO to NiO (Liu et al., 2020, J. Phys.: Condens. Matter 32, 015502). In our tests it is 0.7 eV too wide in TiO₂, whose shell is empty, and in LiCoO₂, whose cobalt has no moment, it is 6.5 eV where HSE06 gives 4.2.", "At each structure's end our DFT code searched for a lower electronic state, with the net spin free. The atoms were held in that search, so it can miss a state that is lower only once they have moved. For the states that count it found none more than 0.03 eV lower.", "With r²SCAN, VASP also relaxed the states that are stable or nearly so in a larger supercell, of 144 atoms whose images lie 12.4 Å apart, and corrected them likewise. That changed their energies by 0.00 eV at +1, −0.01 eV at 0 and −0.03 eV at −1. DD-RSH-CAM wasn't run in that cell, and its energies at those charges are given the same changes. Any other charge takes the change of the nearest one that was repeated.", "As the Fermi level rises through the gap, the defect's charge goes from +1 to −1. (+1/−1) lies 3.92 eV above the valence-band top and 2.61 eV below the conduction-band bottom. It takes more than one electron at once (negative U), and there the charge 0 lies 0.43 eV higher.", "Counting from the valence-band top, the study from r²SCAN's energies, in HSE06's gap of 5.4 eV, has (+1/−1) at 3.14 eV. That puts (+1/−1) 2.24 eV below HSE06's conduction-band bottom.", "At a charge of +1, it has 6 O at 1.95 to 2.11 Å, where Hf had 7 O at 2.05 to 2.26 Å (of which 1 O is now 2.71 Å away). At a charge of −1, it has 3 O at 2.01 to 2.04 Å, where Hf had 7 O at 2.05 to 2.26 Å (of which 4 O are now 2.47 to 2.63 Å away).", "The defect's own relaxation in DD-RSH-CAM gained 0.15 eV at +1, 0.04 eV at 0 and 0.09 eV at −1.", "The following capture's numbers are only for information, and aren't settled, since one of its two states isn't counted as stable. At a charge of −1 the defect can capture a hole from the valence-band top, which frees 3.49 eV. The atoms then move, by 2.3 amu^½ Å in mass-weighted distance, and give 1.18 eV to phonons, so the emission peaks at 2.31 eV. Of that relaxation, 0.33 eV is the correction for the cell's size, mostly for the ions' polarisation beyond it. The motion and its forces are only those within the cell. By the forces that set off that motion, the phonons' mean energy is 64 meV, and so the Huang–Rhys factor is 18. That makes the band 0.65 eV wide at half its height in the cold, and 0.71 eV at 300 K. The two states' parabolas cross 1.1 eV up, which is the classical barrier to capture without light. Any error in DD-RSH-CAM's gap passes into these energies. This capture is at the level (0/−1), 3.49 eV above the valence-band top and 3.04 eV below the conduction-band bottom. That isn't among the levels above, since the state at a charge of 0 misses being stable by 0.43 eV where it comes nearest. In that state, with one unpaired electron and 47% of the atoms' spin on one Sb and one O, it has 6 O at 1.98 to 2.27 Å, where Hf had 7 O at 2.05 to 2.26 Å (of which 1 O is now 2.54 Å away)."]}, "run_times": ["HSE06 single point, with a search for lower states, in our DFT code, 2 runs (72 atoms): 471 to 518 s each on 8 vCPUs (AMD EPYC, Intel Xeon).", "HSE06 relaxation, with a search for lower states, in our DFT code, 4 runs (72 atoms): 307 to 1,226 s each on 8 vCPUs (AMD EPYC, Intel Xeon).", "HSE06 band edges of the host in our DFT code (12 atoms): 26 s on 16 vCPUs (AMD EPYC).", "HSE06 relaxation of the host's own cell in our DFT code (12 atoms): 180 s on 8 vCPUs (Intel Xeon).", "HSE06 band edges of the host in our DFT code (12 atoms): 40 s on 8 vCPUs (AMD EPYC).", "DD-RSH-CAM single point, with a search for lower states, in our DFT code, 2 runs (72 atoms): 738 to 1,518 s each on 8 vCPUs (AMD EPYC, Intel Xeon).", "DD-RSH-CAM relaxation, with a search for lower states, in our DFT code, 4 runs (72 atoms): 609 to 2,383 s each on 8 vCPUs (AMD EPYC, Intel Xeon).", "DD-RSH-CAM band edges of the host in our DFT code (12 atoms): 32 s on 16 vCPUs (AMD EPYC).", "DD-RSH-CAM relaxation of the host's own cell in our DFT code (12 atoms): 278 s on 8 vCPUs (Intel Xeon).", "DD-RSH-CAM band edges of the host in our DFT code (12 atoms): 132 s on 8 vCPUs (AMD EPYC).", "HSE06 single point of a reference in our DFT code, 2 runs (2 atoms): 36 to 61 s each on 8 vCPUs (AMD EPYC).", "r²SCAN single point, with a search for lower states, in our DFT code, 3 runs (72 atoms): 38 to 115 s each on 8 vCPUs (AMD EPYC, Intel Xeon).", "r²SCAN single point of a reference in our DFT code, 2 runs (2 atoms): 5 to 7 s each on 8 vCPUs (AMD EPYC).", "G₀W₀ of the host in our DFT code (12 atoms): 14 s on 16 vCPUs (AMD EPYC).", "G₀W₀ of a doped supercell in our DFT code, 2 runs (72 atoms): 73 to 254 s each on 16 vCPUs (AMD EPYC)."]}